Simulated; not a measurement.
{"formula": "LaRh2GaAs", "space_group": "P4/nmm", "property": "Bader charges", "method": {"name": "r²SCAN, with Bader's analysis of the density", "program": "our DFT code", "known_error": "In our tests on over 100 crystals, our DFT code's and VASP's mean charges of an element differed by 0.01 e in the median, and by about 0.3 e at most, in perchlorates, where our DFT code's match a calculation with all the electrons."}, "notes": ["Sites are numbered by element in the order of the structure's list, and are given only where an element's atoms differ by 0.05 e or more.", "A Bader charge is not an oxidation state: in a salt it's usually smaller, and in an alloy it also counts how the atoms share the space.", "Our own script averages the atoms' charges, and gives any maximum of the density on a bond between two like atoms of a non-metal or metalloid to those atoms.", "Electrons between the atoms, as in an electride, count as an atom's unless the density has a maximum there."], "structure": {"origin_choice": 2, "cell": {"a": 4.201, "c": 10.493}, "sites": [["La", "2c", 0.25, 0.25, 0.2514], ["Rh", "2a", 0.75, 0.25, 0], ["Rh", "2c", 0.25, 0.25, 0.6352], ["Ga", "2b", 0.75, 0.25, 0.5], ["As", "2c", 0.25, 0.25, 0.8677]], "relaxed_in": "r²SCAN", "starting_structure": "a calculated one from the Open Quantum Materials Database"}, "values": {"mean_charges_e": {"La": 1.59, "Rh": -0.71, "Ga": 0.2, "As": -0.37}, "charges_of_unlike_sites_e": {"Rh1": -0.36, "Rh2": -1.06}, "mean_basin_volumes_Å3": {"La": 20.6, "Rh": 19.5, "Ga": 15.1, "As": 17.9}}, "ground_state": {"method": "r²SCAN", "program": "our DFT code", "energy_above_hull_meV_per_atom": 75, "magnetic_order": "none"}, "run_times": {"this_property": ["Our DFT code, r²SCAN single point with Bader charges (10 atoms, 486 k-points): 35 s on 4 vCPUs (AMD EPYC)."]}}